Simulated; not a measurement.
{"formula": "YAu2In", "space_group": "Fm-3m", "property": "pair of antisites", "of": {"defect": "two of Au, In and Y on each other's sites", "charge": 0}, "method": {"name": "r²SCAN supercell, relaxed in a fixed cell", "program": "dft", "known_error": "It wasn't checked against measurement; in our tests larger cells changed it by up to 0.52 eV, and may change it by more where the two atoms aren't neighbours or leave their sites."}, "notes": ["The values leave out spin–orbit coupling."], "caution": "Some of these results are doubtful; see the notes after them.", "structure": {"cell": {"a": 6.951}, "sites": [["Y", "4a", 0, 0, 0], ["Au", "8c", 0.25, 0.25, 0.25], ["In", "4b", 0.5, 0.5, 0.5]], "relaxed_in": "r²SCAN", "starting_structure": "a measured one from the Crystallography Open Database"}, "values": {"energy_to_exchange_two_nearby_atoms_eV": null}, "ground_state": {"method": "r²SCAN", "program": "dft", "energy_above_hull_meV_per_atom": 0, "magnetic_order": "none"}, "notes_on_the_results": {"notes": ["Its energy isn't settled. One Au lies 5.8 Å away, about as far as the supercell reaches, yet its bond to one Au, which is 4.9 Å from the defect, goes from 3.48 to 3.74 Å. So the distortion may be that of the defect and its copies together, and a lone one's may differ. In a supercell of 48 atoms that repeats every 9.8 Å, the calculation gave 1.03 eV for the exchange of Au–In (3.01 Å). A lone swap's energy in this crystal may be very different, so nothing here counts as a value. A learned potential (PET-OMat) gave DFT its first guess."]}, "run_times": {"this_property": ["The learned potential PET-OMat, relaxations of a supercell with an antisite pair (48 atoms, 3 defect positions): 28 s on 16 vCPUs (AMD EPYC).", "r²SCAN relaxation in a fixed cell, 2 runs (48 atoms, 18 k-points): 58 s (5 steps) and 65 s (4 steps) on 16 vCPUs (AMD EPYC).", "r²SCAN single point, 2 runs (4 atoms): 5 s (6×6×6 k-mesh) and 7 s (12×12×12 k-mesh) on 4 vCPUs (AMD EPYC).", "r²SCAN single point (48 atoms, 144 k-points): 4.1 min on 16 vCPUs (AMD EPYC).", "Together these used 1.8 vCPU-hours.", "Its runs, timed or not, include those on the perfect crystal."]}}